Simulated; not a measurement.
{"formula": "TlAuH2F8", "space_group": "P-1", "property": "effective masses", "method": {"name": "r²SCAN+rVV10 without spin–orbit coupling or phonons, as the bare bands' conductivity masses, averaged over each edge's carriers at 300 K", "program": "The DFT code and BoltzTraP2 26.3.1", "known_error": "We have no test on the edges of a gap that may lie between d levels, whose masses depend strongly on the functional."}, "notes": ["A carrier's mass is the harmonic mean over directions.", "The distance to the next band is the least at one k-point, among the states within 0.1 eV of the edge.", "Spin–orbit coupling on its heavy atoms can change the masses markedly.", "Values are capped at 50 mₑ. A heavier mass is only rough, and the interpolation's noise can make it far too light.", "Coordinates of k are in the reciprocal axes of the conventional cell."], "caution": "Some of these results are doubtful; see the notes after them.", "values": {"electron_mass_mₑ": 0.68, "electron_masses_by_direction_mₑ": {"at 14° from [1−10]": 0.52, "at 31° from [111]": 0.72, "at 5° from [11−1]": 0.91}, "electron_mass_within_layers_mₑ": 0.68, "electron_density_of_states_mass_mₑ": 0.68, "effective_density_of_conduction_states_at_300_K_per_cm3": 1.4e+19, "conduction_bottom_at": "Γ", "distance_to_the_next_conduction_band_eV": 1.41, "hole_mass_mₑ": 2.0, "hole_masses_by_direction_mₑ": {"at 9° from a": 0.81, "at 7° from b": 4.1, "normal to the ab plane": "over 50"}, "hole_mass_within_layers_mₑ": 1.6, "hole_density_of_states_mass_mₑ": 4.1, "effective_density_of_valence_states_at_300_K_per_cm3": 2.1e+20, "valence_top_at": "zone-boundary point k = (0, 0.5, 0)", "distance_to_the_next_valence_band_eV": 0.84}, "structure": {"cell": {"a": 3.843, "b": 4.59, "c": 8.053, "alpha": 98.02, "beta": 93, "gamma": 106.01}, "sites": [["Tl", "1a", 0, 0, 0], ["Au", "1b", 0, 0, 0.5], ["H", "2i", 0.5142, 0.4829, 0.7516], ["F", "2i", 0.168, 0.2066, 0.7356], ["F", "2i", 0.2549, 0.3604, 0.2395], ["F", "2i", 0.296, 0.7341, 0.5346], ["F", "2i", 0.3296, 0.7226, 0.0046]], "relaxed_in": "r²SCAN+rVV10", "starting_structure": "a calculated one from the Alexandria database"}, "ground_state": {"method": "r²SCAN+rVV10", "program": "dft", "energy_above_hull_meV_per_atom": 56, "magnetic_order": "none"}, "notes_on_the_results": {"notes": ["Holes, whose edge lies at the zone-boundary point k = (0, 0.5, 0): 0.81 mₑ at 9° from a, 4.13 at 7° from b and 300 normal to the ab plane, with a harmonic mean of 2.02. Within the layers the mass runs from 0.82 mₑ along a to 110 at 4° from c, with a harmonic mean of 1.63, or 1.61 with the heavier counted as 50. Their density-of-states mass, with all bands and valleys, is 4.09 mₑ. At the edge's own wavevector, the next band lies 0.98 eV lower. Among the states within 0.1 eV of the edge, that vertical distance falls to about 0.84 eV.", "The gap of these bands, 0.67 eV, is well under HSE06's with spin–orbit coupling, 2.03, so their edges may be other states than the real ones, or have other shapes.", "The remaining notes are on the crystal's structure and ground state.", "In our tests on compounds of Rh, Ir, Pd, Pt or Au with oxygen or a halogen, so narrow a gap in r²SCAN+rVV10 was typically 45 to 65% narrower than HSE06's, which may itself be too wide."]}, "run_times": {"this_property": ["r²SCAN+rVV10 single point with band energies, 5 runs (12 atoms, 168 k-points): from 9 s (bands at 217 k-points) to 14 s (bands at 320 k-points) on 16 vCPUs (Intel Xeon), summing to 52 s.", "BoltzTraP2, band interpolation and Boltzmann transport (12 atoms, 2 bands, 748 irreducible k-points): 15 s on 4 vCPUs (Intel Xeon).", "Together these used 15 vCPU-minutes."]}}